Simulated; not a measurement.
{"formula": "Zr6CoAl2", "space_group": "P-62m", "property": "magnetic ordering temperature, exchange couplings and magnons", "method": {"name": "r²SCAN linear response, with a classical Monte Carlo", "program": "The DFT code and UppASD 6.0.2"}, "notes": ["The spins are turned slightly, with all the electrons free to relax, and the energy is mapped on E = −Σ J e·e over pairs of unit vectors, so a positive J favours parallel spins.", "The Curie–Weiss temperature is much rougher than an ordering temperature, and can have the wrong sign where couplings compete.", "A coupling's neighbours are the number of such pairs that an atom of its first site has, on average.", "An element's sites are numbered as they come in the structure.", "The remaining notes are on the crystal's structure and ground state.", "r²SCAN puts the magnetic metals Cr, Fe and Co too low in energy beside many of their compounds, so one that has been made can seem unstable, most of all where that element is among its competing phases."], "caution": "Some of these results are doubtful; see the notes after them.", "structure": {"cell": {"a": 7.929, "c": 3.336}, "sites": [["Zr", "3f", 0.4018, 0, 0], ["Zr", "3g", 0.752, 0, 0.5], ["Co", "1a", 0, 0, 0], ["Al", "2d", "1/3", "2/3", 0.5]], "relaxed_in": "r²SCAN", "starting_structure": "a calculated one from the Materials Project"}, "values": {"curie_temperature_K": 18, "mean_field_temperature_K": 22, "curie_weiss_temperature_K": 22, "model_keeps_the_order": true, "magnon_bandwidth_meV": 55, "mean_spins_with_what_they_induce_μB": {"Zr1": 0.39, "Co": 0.08}, "chief_couplings": [{"pair": "Zr1–Co", "distance_Å": 3.19, "neighbours": 1, "J_meV": 0.22}, {"pair": "Zr1–Zr1", "distance_Å": 3.34, "neighbours": 2, "J_meV": -0.46}, {"pair": "Zr1–Zr1", "distance_Å": 4.19, "neighbours": 4, "J_meV": -0.23}, {"pair": "Zr1–Zr1", "distance_Å": 5.35, "neighbours": 8, "J_meV": 0.31}, {"pair": "Zr1–Zr1", "distance_Å": 5.52, "neighbours": 2, "J_meV": 0.25}, {"pair": "Zr1–Zr1", "distance_Å": 6.45, "neighbours": 4, "J_meV": 0.27}, {"pair": "Zr1–Zr1", "distance_Å": 6.67, "neighbours": 2, "J_meV": 0.59}, {"pair": "Co–Co", "distance_Å": 3.34, "neighbours": 2, "J_meV": 0.07}]}, "ground_state": {"method": "r²SCAN", "program": "dft", "energy_above_hull_meV_per_atom": 9, "magnetic_order": "ferromagnetic", "kind_of_order_is_decided_in_this_method": false}, "notes_on_the_results": {"notes": ["No d or f shell in it has a moment of over 0.25 μB, so the model takes the atoms with the largest moments for its spins. Such moments needn't act as rigid spins, so its temperatures may be far off.", "In this calculation it is a metal. The moment on Zr2 (0.17 μB) counts as induced, and not as a spin. Induced moments are by Hirshfeld's partitioning.", "All of one atom's couplings add up to: Zr1 +6.06, Co +1.84 meV. The model fades them out between 12 and 24 Å, and each sum is of the faded ones, though the chief couplings are given whole. Couplings that aren't listed change these sums markedly.", "In the model this order is stable against every small turn, so no spiral, canting or other order lies lower.", "Moments this small change their size as they turn, which the model leaves out, so the temperatures may be wrong by a factor of two or more. Couplings that oppose this order cancel 40% of those that favour it. The Monte Carlo's figure is sensitive to errors in that share.", "The magnons are from linear spin-wave theory without anisotropy, and the stiffness D of ħω = Dq² is 58 meV Å², the geometric mean of three principal values that run from 19 to 550. That is an exchange stiffness A of 0.16 pJ/m. But the long waves depend too much on distant couplings for that to be given as a value. The higher magnons would be broadened by the electrons' spin flips. The model holds these small moments at a fixed size, so its magnons may be far off.", "The response is on a k-mesh of 735 points, with a smearing of 0.1 eV.", "A metal's distant couplings converge slowly. In our test on 142 metals of up to 16 atoms, by the force theorem, a k-mesh 1.5 times as fine, with the couplings faded out by 36 Å, changed the mean-field temperature by a median 1%. It changed those stiffnesses and magnon speeds that we would give as values by a median 3%, and one in ten by over 14%, and it reversed the order's stability against small turns in 9 of the metals.", "The remaining notes are on the crystal's structure and ground state.", "The magnetic order is undecided, since the lowest states are too close to rank with confidence. DFT often gives a metal weak moments that the real one lacks, so this one's may not be real."]}, "run_times": {"this_property": ["r²SCAN single point (9 atoms, 128 k-points, spin-polarised, light settings): 19 s on 4 vCPUs (AMD EPYC).", "r²SCAN single point with exchange couplings (9 atoms, 735 k-points, spin-polarised): 53 min on 16 vCPUs (Intel Xeon).", "UppASD, classical Heisenberg Monte Carlo temperature scan with the model's ground state and spin waves (4 spins and 2,536 couplings per cell, supercells of some thousands of spins): 6.4 min on 2 vCPUs (AMD EPYC).", "Together these used 14 vCPU-hours."]}}